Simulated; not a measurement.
{"series": "Loss of hmds from MMe3(hmds) as a radical, in the gas", "what_changes": "the central atom, M", "about": "These values are gathered from the members' own records, and the series may have further members that aren't given here. A pair of members is compared in the methods that have both. The methods disagree on it if two put it in opposite orders, each by more than any stated margin, and it's otherwise too close to tell if one is within that margin. Signs are counted likewise. A percentage is null where the mean size is within the margin. Agreement between methods doesn't show that they're right.", "quantities": [{"quantity": "the reaction's enthalpy at 298 K, in kJ/mol", "methods_and_checks": ["Single points, in Gaussian bases, on PBE0-D3(BJ) structures, with shared vibrational and spin–orbit terms. CCSD(T) is in a triple-zeta basis, with MP2's correction to quadruple zeta. A member may never have been made. The check that follows covers only the members that are marked as within it. On 36 measured main-group bond enthalpies (nearly all to H, halogens or alkyls, and none of them to Ga or In), ωB97M-V is off by a mean of 10 kJ/mol (3.1%), and passes the marks that were set beforehand."], "members": [{"member": "SiMe3(hmds)", "ωB97M-V": 465.5, "PBE0-D3(BJ)": 434.9, "r²SCAN-D4": 417.7, "ωB97M(2)": 462.8, "CCSD(T)": 460.4}, {"member": "GeMe3(hmds)", "ωB97M-V": 381.8, "PBE0-D3(BJ)": 366.2, "r²SCAN-D4": 348.4, "ωB97M(2)": 390.2, "CCSD(T)": 391.5}, {"member": "SnMe3(hmds)", "ωB97M-V": 351.1, "PBE0-D3(BJ)": 335.2, "r²SCAN-D4": 317.4, "ωB97M(2)": 358.4, "CCSD(T)": 359.9}], "agreement": {"margin": 4.0, "all methods": {"on_each_member's_sign": {"agree": 3, "disagree": 0}, "on_each_pair's_order": {"agree": 3, "disagree": 0}}, "PBE0-D3(BJ) against ωB97M-V": {"on_each_member's_sign": {"agree": 3, "disagree": 0}, "on_each_pair's_order": {"agree": 3, "disagree": 0}, "mean_difference": -20.7, "mean_absolute_difference_as_percent_of_the_mean_size": 5.2, "mean_absolute_difference_in_changes_between_members_as_percent_of_their_mean_size": 13.1}, "r²SCAN-D4 against ωB97M-V": {"on_each_member's_sign": {"agree": 3, "disagree": 0}, "on_each_pair's_order": {"agree": 3, "disagree": 0}, "mean_difference": -38.3, "mean_absolute_difference_as_percent_of_the_mean_size": 9.6, "mean_absolute_difference_in_changes_between_members_as_percent_of_their_mean_size": 12.6}, "ωB97M(2) against ωB97M-V": {"on_each_member's_sign": {"agree": 3, "disagree": 0}, "on_each_pair's_order": {"agree": 3, "disagree": 0}, "mean_difference": 4.33, "mean_absolute_difference_as_percent_of_the_mean_size": 1.5, "mean_absolute_difference_in_changes_between_members_as_percent_of_their_mean_size": 9.7}, "CCSD(T) against ωB97M-V": {"on_each_member's_sign": {"agree": 3, "disagree": 0}, "on_each_pair's_order": {"agree": 3, "disagree": 0}, "mean_difference": 4.47, "mean_absolute_difference_as_percent_of_the_mean_size": 2.0, "mean_absolute_difference_in_changes_between_members_as_percent_of_their_mean_size": 12.9}}}, {"quantity": "the length of the bond that breaks, in Å", "methods_and_checks": ["Relaxed in PBE0-D3(BJ), in the DFT code. On 33 measured gas-phase bond lengths, PBE0-D3(BJ) is off by a mean of 0.009 Å (0.5%), and passes the marks that were set beforehand."], "members": [{"member": "SiMe3(hmds)", "PBE0-D3(BJ)": 1.753}, {"member": "GeMe3(hmds)", "PBE0-D3(BJ)": 1.87}, {"member": "SnMe3(hmds)", "PBE0-D3(BJ)": 2.069}]}]}